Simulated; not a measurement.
{"formula": "VCo", "space_group": "Pm-3m", "property": "magnetic ground state among collinear orders", "method": {"name": "r²SCAN", "program": "dft", "known_error": "On metals of V to Ni other than oxides and halides in our tests, it told rightly whether a magnet has a net moment or is an antiferromagnet in 82 of 96, made strong magnets' net moments 14% too large on average, and gave moments to 13 of 22 that have no magnetic order. Its competing phases and elements may have used any of our builds. Put on one zero, their energies agreed within 0.13 meV per atom in nine of ten, but about one magnetic run in fifty ended in another state."}, "notes": ["The moments are spins alone, and a site's is that within a sphere whose radius is about 0.4 of its atom's shortest bond.", "The polarisation is averaged over about 0.1 eV.", "Moments that are too large can reverse the polarisation's sign, as they do in iron.", "In our tests r²SCAN made most magnetic metals' net moments too large, a few by over half. A weak moment can be several times too large, and even a large one may not be real."], "caution": "Some of these results are doubtful; see the notes after them.", "values": {"magnetic_order": "ferromagnetic", "kind_of_order_is_decided_in_this_method": true, "net_moment_μB_per_formula_unit": 1.97, "magnetisation_T": 0.95, "site_moments_μB": {"V": 0.48, "Co": 1.56}, "spin_polarisation_at_fermi_level_percent": 63, "list_of_orders": [{"order": "parallel spins", "energy_meV_per_magnetic_atom": 0}, {"order": "spins opposed in 1/4 of the Co–V pairs at 2.50 Å and 1/3 of the Co–Co pairs at 2.89 Å (0.6 μB on V)", "energy_meV_per_magnetic_atom": 57}, {"order": "spins opposed in 1/4 of the Co–V pairs at 2.50 Å and half of the Co–Co pairs at 2.89 Å (0.3 μB on V)", "energy_meV_per_magnetic_atom": 59}]}, "structure": {"cell": {"a": 2.889}, "sites": [["V", "1a", 0, 0, 0], ["Co", "1b", 0.5, 0.5, 0.5]], "relaxed_in": "r²SCAN", "starting_structure": "a calculated one from the Open Quantum Materials Database"}, "ground_state": {"method": "r²SCAN", "program": "dft", "energy_above_hull_meV_per_atom": 0}, "notes_on_the_results": {"notes": ["By their coarse meshes of k-points, the list's energies can be several meV off.", "The crystal's relaxation moved far from the starting structure.", "The crystal's relaxation began in space group P4/mmm with 2 atoms in the primitive cell, and ended within 0.03 Å of the higher symmetry of space group Pm-3m.", "This is the lowest state found from 16 collinear starts. The list's distances and energies, per Co, are from rougher runs with fewer k-points, on the structure relaxed from parallel spins. With the two compared states relaxed and with the full k-points, the best other state of short period (spins opposed in 2/3 of the Co–Co pairs at 2.89 Å) lies 77 meV per Co higher. An order that turns over less often, as with two layers up and two down, or unevenly, as with one spin in four, lies closer to parallel spins, at +41 meV per Co with the full k-points, but isn't counted as the best other state. At least one more order whose period is longer than the shortest in its direction lies closer too, and isn't counted either. The list leaves out further states, from +77 up."]}}